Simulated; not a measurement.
{"formula": "Cr8O21", "space_group": "P-1", "property": "effective masses", "method": {"name": "r²SCAN+U without spin–orbit coupling or phonons, as the bare bands' conductivity masses, averaged over each edge's carriers at 300 K", "program": "The DFT code and BoltzTraP2 26.3.1"}, "notes": ["A carrier's mass is the harmonic mean over directions.", "The distance to the next band is the least at one k-point, among the states within 0.1 eV of the edge.", "The moments are held in their order, which a real crystal may have lost at 300 K. Another order, even of nearly the same energy, can halve or double a heavy mass.", "Values are capped at 50 mₑ. A heavier mass is only rough, and the interpolation's noise can make it far too light.", "These masses can depend strongly on the U, and with the same U two codes differed by a quarter in one of our tests. Real carriers in such a crystal may hop as small polarons, which are left out.", "The remaining notes are on the crystal's structure and ground state.", "In our tests on oxides, the gap in r²SCAN with a U missed measured ones by 0.5 eV on average, and was about as often too wide as too narrow.", "r²SCAN+U can choose the wrong magnetic order, or give one to a crystal that really has none."], "caution": "Some of these results are doubtful; see the notes after them.", "values": {"electron_mass_mₑ": 22, "electron_masses_by_direction_mₑ": {"at 8° from b": 10, "at 14° from the normal to the ab plane": 42, "at 14° from the normal to the bc plane": "over 50"}, "electron_density_of_states_mass_mₑ": 9.3, "effective_density_of_conduction_states_at_300_K_per_cm3": 7.1e+20, "distance_to_the_next_conduction_band_of_its_spin_eV": 0.0, "hole_mass_mₑ": 24, "hole_masses_by_direction_mₑ": {"along b": 9.7, "at 3° from the normal to the bc plane": "over 50", "normal to the ab plane": "over 50"}, "hole_density_of_states_mass_mₑ": 12, "effective_density_of_valence_states_at_300_K_per_cm3": 1e+21, "distance_to_the_next_valence_band_of_its_spin_eV": 0.01}, "structure": {"cell": {"a": 5.343, "b": 6.605, "c": 12.252, "alpha": 74.7, "beta": 89.04, "gamma": 77.05}, "sites": [["Cr", "2i", 0.1344, 0.3856, 0.2449], ["Cr", "2i", 0.2059, 0.166, 0.6012], ["Cr", "2i", 0.2362, 0.763, 0.0246], ["Cr", "2i", 0.3658, 0.6379, 0.5758], ["O", "1a", 0, 0, 0], ["O", "2i", 0.062, 0.7263, 0.4763], ["O", "2i", 0.1528, 0.5826, 0.703], ["O", "2i", 0.1156, 0.5503, 0.1061], ["O", "2i", 0.1485, 0.1429, 0.7288], ["O", "2i", 0.2373, 0.1447, 0.2455], ["O", "2i", 0.3353, 0.931, 0.5791], ["O", "2i", 0.3173, 0.7122, 0.9094], ["O", "2i", 0.3293, 0.4529, 0.3238], ["O", "2i", 0.4145, 0.3395, 0.5582], ["O", "2i", 0.4774, 0.7851, 0.087]], "relaxed_in": "r²SCAN+U (U = 1 eV on Cr)", "starting_structure": "a calculated one from the Materials Project"}, "ground_state": {"method": "r²SCAN+U", "program": "dft", "energy_above_hull_meV_per_atom": 38, "magnetic_order": "antiferromagnetic"}, "notes_on_the_results": {"notes": ["Electrons: 10.1 mₑ at 8° from b, 41.8 at 14° from the normal to the ab plane and 60 at 14° from the normal to the bc plane, with a harmonic mean of 21.5. Their density-of-states mass, with all bands and valleys, is 9.30 mₑ. At the edge's own wavevector, the next band of its spin lies 0.03 eV higher. Among the states within 0.1 eV of the edge, that vertical distance falls to zero.", "Holes: 9.66 mₑ along b, 52 at 3° from the normal to the bc plane and 1700 normal to the ab plane, with a harmonic mean of 24.3. Their density-of-states mass, with all bands and valleys, is 11.6 mₑ. At the edge's own wavevector, the next band of its spin lies 0.07 eV lower. Among the states within 0.1 eV of the edge, that vertical distance falls to about 0.01 eV.", "The gap of these bands, 1.50 eV, is well under HSE06's, 2.60, but HSE06 can overstate the gaps of such compounds, so either may be the nearer.", "The magnetic cell is twice as large as the crystal's primitive cell. That folds the bands, so the next band can be the same one, brought from another wavevector."], "on_the_method": {"known_error": "We have no test on magnets or on bands as narrow as its electrons' and holes', whose masses depend strongly on the functional and the U, and whose real carriers often hop as small polarons."}}, "run_times": {"this_property": ["r²SCAN+U single point with band energies, 6 runs (58 atoms, 72 k-points, spin-polarised): from 2.0 min (bands at 38 k-points) to 5.4 min (bands at 193 k-points) on 16 vCPUs (AMD EPYC), summing to 23 min.", "BoltzTraP2, band interpolation and Boltzmann transport (58 atoms, 20 bands, 191 irreducible k-points): 4 s on 4 vCPUs (Intel Xeon).", "Together these used 6.2 vCPU-hours."]}}